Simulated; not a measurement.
{"formula": "Sr2MgCu3As4", "space_group": "P-4m2", "property": "plasma frequency and Fermi velocity", "method": {"name": "r²SCAN", "program": "The DFT code and BoltzTraP2 26.3.1", "known_error": "In our tests on 28 metals, its plasma frequencies missed the measured ones by 13% in the median and were mostly too high, most of all in the magnets Fe and FeSn, at 1.7 and 2.6 times the measured."}, "notes": ["BoltzTraP2 interpolated the bands from 252 irreducible k-points. The sums over the Fermi surface are at 300 K, without spin–orbit coupling. The plasma frequency is Drude's, unscreened. All electrons are taken to have one mean free path λ, which isn't calculated. Correlations that make electrons heavier are left out."], "structure": {"cell": {"a": 4.348, "c": 10.404}, "sites": [["Sr", "2g", 0, 0.5, 0.2634], ["Mg", "1a", 0, 0, 0], ["Cu", "1b", 0.5, 0.5, 0], ["Cu", "2g", 0, 0.5, 0.6183], ["As", "1c", 0.5, 0.5, 0.5], ["As", "1d", 0, 0, 0.5], ["As", "2g", 0, 0.5, 0.8565]], "relaxed_in": "r²SCAN", "starting_structure": "a calculated one from the Alexandria database"}, "values": {"plasma_frequency_eV": 4.35, "rms_fermi_velocity_1e5_m_per_s": 9.76, "resistivity_times_mean_free_path_1e-16_ohm_m2": 28.8, "lowest_plasma_frequency_eV": 0.59, "highest_plasma_frequency_eV": 5.32, "resistivity_times_mean_free_path_along_best_axis_1e-16_ohm_m2": 19.5, "resistivity_times_mean_free_path_along_worst_axis_1e-16_ohm_m2": 654}, "ground_state": {"method": "r²SCAN", "program": "dft", "energy_above_hull_meV_per_atom": 32, "magnetic_order": "none"}, "notes_on_the_results": {"notes": ["The plasma frequency is 5.32 eV in the ab plane and 0.59 along c, with a root mean square of 4.35. On their own k-mesh, these sums have 0.15 states per eV and atom at the Fermi level.", "The resistivity times λ is 19.5 × 10⁻¹⁶ Ω m² in the ab plane and 654 along c, with a harmonic mean of 28.8."]}, "run_times": {"this_property": ["r²SCAN single point with band energies (10 atoms, 256 k-points, bands at 50 k-points): 31 s on 4 vCPUs (Intel Xeon).", "r²SCAN single point with band energies, 4 runs (10 atoms, 256 k-points): from 15 s (bands at 115 k-points) to 45 s (bands at 320 k-points) on 16 vCPUs (AMD EPYC), summing to 1.9 min.", "BoltzTraP2, band interpolation and Boltzmann transport, 3 runs (10 atoms, 6 bands): from 6 s (252 irreducible k-points) to 11 s (115 irreducible k-points) on 4 vCPUs (Intel Xeon), summing to 25 s.", "Together these used 35 vCPU-minutes."]}}